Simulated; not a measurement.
{"formula": "Mg3Pt3Ga2", "space_group": "P6_3/mcm", "property": "relaxed structure and formation energy", "method": {"name": "r²SCAN", "program": "our DFT code", "known_error": "On alloys and other crystals with few anions or none in our tests, it missed measured formation enthalpies by 0.05 eV per atom and volumes by 1.5% on average. Its competing phases and elements may have used any of our builds. Put on one zero, their energies agreed within 0.13 meV per atom in nine of ten, but about one magnetic run in fifty ended in another state."}, "notes": ["A learned potential took the relaxation's first steps, and DFT finished it. No distortion of lower symmetry was looked for, except any that an order of spins or orbitals brings, so the crystal may be unstable against one.", "The values with spin–orbit coupling rest on a further run, with no atom moved. All the others leave it out. In our tests on six compounds, our DFT code and VASP differed by 0.01 eV per atom on average in the coupling's effect on the formation energy.", "The hull is built from a list of measured and predicted phases of these elements, in the same method. Most of those were relaxed by a learned potential and then loosely by DFT, which in a few left the potential's cell as it was.", "In our tests the cohesive energies of 22 transition metals missed by 0.4 eV per atom on average, and a compound carries its elements' errors in proportion.", "The states at the Fermi level are averaged over about 0.1 eV.", "The formation energy is relative to hcp Mg, fcc Pt and α-Ga.", "Our list of phases has no other structure of this formula, so none was compared."], "values": {"formation_energy_eV_per_atom": -0.701, "energy_above_hull_meV_per_atom": 115, "cohesive_energy_eV_per_atom": 4.18, "band_gap_eV": 0.0, "states_at_fermi_level_per_eV_per_atom": 0.29, "unenhanced_sommerfeld_coefficient_mJ_per_K2_per_mol_of_atoms": 0.69, "density_g_per_cm3": 9.97, "volume_Å3_per_atom": 16.61, "magnetic_order": "none", "formation_energy_with_spin_orbit_eV_per_atom": -0.667, "band_gap_with_spin_orbit_eV": 0.0, "states_at_fermi_level_with_spin_orbit_per_eV_per_atom": 0.31, "dimensions_of_bonding": 3, "is_polar": false, "nearest_neighbours_Å": {"Ga–Ga": 2.61, "Mg–Pt": 2.68, "Pt–Ga": 2.68}, "neighbours": {"Mg": "5 Pt (2 at 2.68, 1 at 2.70 and 2 at 2.85 Å), 4 Ga at 3.21 Å and 6 Mg (4 at 3.23 and 2 at 3.31 Å)", "Pt": "4 Ga at 2.68 Å, 5 Mg (2 at 2.68, 1 at 2.70 and 2 at 2.85 Å) and 2 Pt at 3.02 Å", "Ga": "2 Ga at 2.61 Å, 6 Pt at 2.68 Å and 6 Mg at 3.21 Å"}, "lowest_mixture_of_other_formulas": [{"formula": "Mg2Pt2Ga", "space_group": "Immm", "share_of_atoms": 0.625, "formation_energy_eV_per_atom": -0.836, "structure_is_from": "Alexandria"}, {"formula": "MgPtGa", "space_group": "Pnma", "share_of_atoms": 0.375, "formation_energy_eV_per_atom": -0.782, "structure_is_by_analogy": true}], "energy_above_that_mixture_meV_per_atom": 115}, "structure": {"cell": {"a": 7.673, "c": 5.212}, "sites": [["Mg", "6g", 0.2487, 0, 0.25], ["Pt", "6g", 0.6, 0, 0.25], ["Ga", "4d", "1/3", "2/3", 0]], "relaxed_in": "r²SCAN", "before_relaxation": {"source": "a calculated one from the Alexandria database", "space_group": "P6_3/mcm", "cell": {"a": 7.738, "c": 5.263}, "sites": [["Mg", "6g", 0.2484, 0, 0.25], ["Pt", "6g", 0.6018, 0, 0.25], ["Ga", "4d", "1/3", "2/3", 0]]}}, "notes_on_the_results": {"notes": ["No lower state came from starting with parallel spins.", "Its electrons could fill whole bands, but these overlap the next by at least 1.97 eV."]}, "run_times": {"relaxation_and_ground_state": ["The learned potential PET-MAD, first guess at the structure, which DFT may not use (16 atoms): 11 s on 4 vCPUs (Intel Xeon).", "Our DFT code, r²SCAN single point, 5 runs (16 atoms): from 13 s (175 k-points, light settings) to 47 s (490 k-points) on 4 vCPUs (Intel Xeon), summing to 2.6 min.", "Our DFT code, r²SCAN relaxation, 2 runs (16 atoms): 12 s (175 k-points, 4 steps) and 17 s (490 k-points, 5 steps) on 16 vCPUs (Intel Xeon).", "Our DFT code, r²SCAN single point with band energies (16 atoms, 200 k-points, bands at 104 k-points): 22 s on 16 vCPUs (Intel Xeon).", "Our DFT code, r²SCAN single point with density of states (16 atoms, 96 k-points, 768-point k-mesh for the density of states): 13 s on 16 vCPUs (Intel Xeon).", "Our DFT code, r²SCAN+SOC single point with density of states (16 atoms, 96 k-points, 768-point k-mesh for the density of states): 70 s on 16 vCPUs (Intel Xeon).", "Together these used 47 vCPU-minutes."]}}